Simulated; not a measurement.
{"series": "the step H in the O vacancy → the vacancy + H on a nearby anion, in a cell of charge +1, at the O vacancy of SnO in a stack of amorphous Al₂O₃ on SnO(001), by its depth at interface 1, SnO(001) under amorphous Al₂O₃", "what_changes": "its depth, and with it the local bonds and strain, which differ from site to site", "about": "These values are gathered from the members' own records, and the series may have further members that aren't given here. A pair of members is compared in the methods that have both. The methods disagree on it if two put it in opposite orders, each by more than any stated margin, and it's otherwise too close to tell if one is within that margin. Signs are counted likewise. A percentage is null where the mean size is within the margin. Agreement between methods doesn't show that they're right.", "quantities": [{"quantity": "the barrier from the start, in eV", "methods_and_checks": ["Plane-wave PAW DFT, with waves that fade out about a cutoff of 510 eV and end at 561, the one k-point (¼, ¼, ¼) and 0.01 eV of Gaussian smearing. A learned potential proposed each route, and r²SCAN and HSE06 each relaxed its ends and its elastic band, unless a member's note says otherwise. The other hybrids are single points on HSE06's path, and the other functionals on r²SCAN's. Each member has its own lowest route, so the partner atoms can differ, as well as what the series changes. A route has a start and an end. Each is this route's own local minimum, with the reactants or the products side by side, and their lowest form can lie well under it. In this stack r²SCAN has rVV10 and HSE06 has D3(BJ), and the others have no dispersion. Against 10 measured activation energies of H₂'s reaction with dangling bonds and of the H's loss, with zero-point terms, HSE06 was 0.35 eV off on average (16% of their size). That missed our marks, but beat predicting no change between like cases. The others' mean misses were: HISS 0.36 eV (17%), r²SCAN 0.39 eV (18%). At the Si and Ge of a channel, its barriers counted from H₂ in the gas were on average 0.33 eV too low (21%), and its energies to free an H atom 0.48 eV too high (18%). Some of the measured barriers count from H₂ dissolved in the oxide, which could move that first error by 0.1 eV (6%) either way. Those are all in Si, SiGe, SiC or SiO₂, and no other material's, passivant's or step's energy was checked."], "members": [{"member": "at a depth of 2.7 Å (O89, which was bonded to four Sn)", "HSE06": 1.6, "HISS": 1.73, "r²SCAN": 1.61}, {"member": "at a depth of 7.6 Å (O58, which was bonded to four Sn)", "note": "The two paths differ in whether Sn25–O52 and Sn31–O60 change, so some of the functionals' spread may come from that.", "HSE06": 1.7, "HISS": 1.81, "r²SCAN": 1.71}], "agreement": {"margin": 0.05, "all methods": {"on_each_member's_sign": {"agree": 2, "disagree": 0}, "on_each_pair's_order": {"agree": 1, "disagree": 0}}, "HISS against HSE06": {"on_each_member's_sign": {"agree": 2, "disagree": 0}, "on_each_pair's_order": {"agree": 1, "disagree": 0}, "mean_difference": 0.12, "mean_absolute_difference_as_percent_of_the_mean_size": 7.3, "mean_absolute_difference_in_changes_between_members_as_percent_of_their_mean_size": 20.0}, "r²SCAN against HSE06": {"on_each_member's_sign": {"agree": 2, "disagree": 0}, "on_each_pair's_order": {"agree": 1, "disagree": 0}, "mean_difference": 0.01, "mean_absolute_difference_as_percent_of_the_mean_size": 0.6, "mean_absolute_difference_in_changes_between_members_as_percent_of_their_mean_size": 0.0}}}, {"quantity": "the reverse barrier, in eV", "methods_and_checks": ["Plane-wave PAW DFT, with waves that fade out about a cutoff of 510 eV and end at 561, the one k-point (¼, ¼, ¼) and 0.01 eV of Gaussian smearing. A learned potential proposed each route, and r²SCAN and HSE06 each relaxed its ends and its elastic band, unless a member's note says otherwise. The other hybrids are single points on HSE06's path, and the other functionals on r²SCAN's. Each member has its own lowest route, so the partner atoms can differ, as well as what the series changes. A route has a start and an end. Each is this route's own local minimum, with the reactants or the products side by side, and their lowest form can lie well under it. In this stack r²SCAN has rVV10 and HSE06 has D3(BJ), and the others have no dispersion. Against 10 measured activation energies of H₂'s reaction with dangling bonds and of the H's loss, with zero-point terms, HSE06 was 0.35 eV off on average (16% of their size). That missed our marks, but beat predicting no change between like cases. The others' mean misses were: HISS 0.36 eV (17%), r²SCAN 0.39 eV (18%). At the Si and Ge of a channel, its barriers counted from H₂ in the gas were on average 0.33 eV too low (21%), and its energies to free an H atom 0.48 eV too high (18%). Some of the measured barriers count from H₂ dissolved in the oxide, which could move that first error by 0.1 eV (6%) either way. Those are all in Si, SiGe, SiC or SiO₂, and no other material's, passivant's or step's energy was checked."], "members": [{"member": "at a depth of 2.7 Å (O89, which was bonded to four Sn)", "HSE06": 0.59, "HISS": 0.68, "r²SCAN": 0.48}, {"member": "at a depth of 7.6 Å (O58, which was bonded to four Sn)", "note": "The two paths differ in whether Sn25–O52 and Sn31–O60 change, so some of the functionals' spread may come from that.", "HSE06": 0.71, "HISS": 0.77, "r²SCAN": 0.59}], "agreement": {"margin": 0.05, "all methods": {"on_each_member's_sign": {"agree": 2, "disagree": 0}, "on_each_pair's_order": {"agree": 1, "disagree": 0}}, "HISS against HSE06": {"on_each_member's_sign": {"agree": 2, "disagree": 0}, "on_each_pair's_order": {"agree": 1, "disagree": 0}, "mean_difference": 0.075, "mean_absolute_difference_as_percent_of_the_mean_size": 11.5, "mean_absolute_difference_in_changes_between_members_as_percent_of_their_mean_size": 25.0}, "r²SCAN against HSE06": {"on_each_member's_sign": {"agree": 2, "disagree": 0}, "on_each_pair's_order": {"agree": 1, "disagree": 0}, "mean_difference": -0.115, "mean_absolute_difference_as_percent_of_the_mean_size": 17.7, "mean_absolute_difference_in_changes_between_members_as_percent_of_their_mean_size": 8.3}}}, {"quantity": "the reaction energy, in eV", "methods_and_checks": ["Plane-wave PAW DFT, with waves that fade out about a cutoff of 510 eV and end at 561, the one k-point (¼, ¼, ¼) and 0.01 eV of Gaussian smearing. A learned potential proposed each route, and r²SCAN and HSE06 each relaxed its ends and its elastic band, unless a member's note says otherwise. The other hybrids are single points on HSE06's path, and the other functionals on r²SCAN's. Each member has its own lowest route, so the partner atoms can differ, as well as what the series changes. A route has a start and an end. Each is this route's own local minimum, with the reactants or the products side by side, and their lowest form can lie well under it. In this stack r²SCAN has rVV10 and HSE06 has D3(BJ), and the others have no dispersion. Against 10 measured activation energies of H₂'s reaction with dangling bonds and of the H's loss, with zero-point terms, HSE06 was 0.35 eV off on average (16% of their size). That missed our marks, but beat predicting no change between like cases. The others' mean misses were: HISS 0.36 eV (17%), r²SCAN 0.39 eV (18%). At the Si and Ge of a channel, its barriers counted from H₂ in the gas were on average 0.33 eV too low (21%), and its energies to free an H atom 0.48 eV too high (18%). Some of the measured barriers count from H₂ dissolved in the oxide, which could move that first error by 0.1 eV (6%) either way. Those are all in Si, SiGe, SiC or SiO₂, and no other material's, passivant's or step's energy was checked."], "members": [{"member": "at a depth of 2.7 Å (O89, which was bonded to four Sn)", "HSE06": 1.01, "HISS": 1.06, "r²SCAN": 1.13}, {"member": "at a depth of 7.6 Å (O58, which was bonded to four Sn)", "note": "The two paths differ in whether Sn25–O52 and Sn31–O60 change, so some of the functionals' spread may come from that.", "HSE06": 0.99, "HISS": 1.04, "r²SCAN": 1.13}], "agreement": {"margin": 0.05, "all methods": {"on_each_member's_sign": {"agree": 2, "disagree": 0}, "on_each_pair's_order": {"agree": 0, "disagree": 0, "too_close_to_tell": 1}}, "HISS against HSE06": {"on_each_member's_sign": {"agree": 2, "disagree": 0}, "on_each_pair's_order": {"agree": 0, "disagree": 0, "too_close_to_tell": 1}, "mean_difference": 0.05, "mean_absolute_difference_as_percent_of_the_mean_size": 5.0, "mean_absolute_difference_in_changes_between_members_as_percent_of_their_mean_size": null}, "r²SCAN against HSE06": {"on_each_member's_sign": {"agree": 2, "disagree": 0}, "on_each_pair's_order": {"agree": 0, "disagree": 0, "too_close_to_tell": 1}, "mean_difference": 0.13, "mean_absolute_difference_as_percent_of_the_mean_size": 13.0, "mean_absolute_difference_in_changes_between_members_as_percent_of_their_mean_size": null}}}]}